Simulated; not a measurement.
{"formula": "BaGe2As2", "space_group": "P4_2mc", "property": "point defect", "of": {"defect": "O on As's site"}, "method": {"name": "HSE06 supercell at one k-point, with the atoms held where r²SCAN+rVV10 left them after a search in PBEsol, and corrected for its size", "program": "VASP 6.6.1, with our DFT code for the band gap and the permittivities, and pydefect 0.10.1 for the correction", "known_error": "Twenty donors' levels were 0.13 eV from measured ones on average, but the eight deeper than 0.1 eV were 0.3 off and the worst 1.2."}, "notes": ["Charges from +3 to −1 were calculated, in a supercell of 60 atoms whose images lie 11.1 Å apart. There, at one mean-value k-point, away from Γ, VASP relaxed 15 defect structures with PBEsol, and then, with r²SCAN+rVV10, the best at each charge that the defect held. A relaxation stops, often at its first step in the second functional, once it is predicted to gain under 4 meV more in the first or 8 meV in the second, and that gain is counted. One that runs out of steps may have up to 50 meV left. The size correction (after Kumagai and Oba) uses a static permittivity of 17 to 21 by axis.", "Only the nearest neighbours are listed, so longer bonds may be left out."], "caution": "Some of these results are doubtful; see the notes after them.", "structure": {"cell": {"a": 7.815, "c": 8.663}, "sites": [["Ba", "2a", 0, 0, 0], ["Ba", "2c", 0, 0.5, 0.023], ["Ge", "4e", 0.1633, 0.5, 0.6076], ["Ge", "4e", 0.3346, 0.5, 0.3673], ["As", "8f", 0.2307, 0.2457, 0.7555]], "relaxed_in": "r²SCAN+rVV10", "starting_structure": "a measured one from the Crystallography Open Database"}, "values": {"host_band_gap_eV": 0.7, "stable_charges": [1, -1], "further_charges_may_be_stable": true, "transition_levels": [{"charges": "+1/-1", "above_valence_band_eV": 0.6, "below_conduction_band_eV": 0.1}]}, "ground_state": {"method": "r²SCAN+rVV10", "program": "our DFT code", "energy_above_hull_meV_per_atom": 0, "magnetic_order": "none"}, "notes_on_the_results": {"notes": ["VASP then ran HSE06 on three of the defect's structures and on the perfect cell, with the atoms held. Those are the states that were stable in r²SCAN or might become so, and the hybrid hasn't tested any other charge. The valence-band top is the perfect cell's highest level, moved by r²SCAN's step from its k-point to the true top, and the gap of 0.7 eV is HSE06's by our DFT code.", "As the Fermi level rises through the gap, the defect's charge goes from +1 to −1. (+1/−1) lies 0.60 eV above the valence-band top and 0.10 eV below the conduction-band bottom. It takes more than one electron at once, but there the charge 0 lies 0.09 eV higher by a hydrogen-like estimate, so near that a negative U isn't shown.", "Counting from the valence-band top, the study from r²SCAN+rVV10's energies, in the same gap, has (+1/−1) at 0.43 eV.", "At a charge of +1, it has 2 Ge at 1.89 Å, where As had 2 Ge at 2.42 Å, and lies 0.6 Å off the site. At a charge of −1, it has 1 Ge at 1.86 Å, where As had 2 Ge at 2.42 Å (of which 1 Ge is now 3.13 Å away), and lies 1.0 Å off the site, and one Ge atom has moved 0.8 Å towards the defect's site.", "The level (+1/−1) lies so near the conduction-band bottom that the charge −1 may not be stable.", "The remaining notes are on the crystal's structure and ground state.", "In r²SCAN+rVV10, a gap as narrow as this crystal's is often half the real one, or less."]}, "run_times": {"this_property": ["Our DFT code, r²SCAN single point, 2 runs (20 atoms): 18 s (3×3×3 k-mesh) and 43 s (5×5×5 k-mesh) on 4 vCPUs (AMD EPYC).", "Our DFT code, r²SCAN single point with band energies, 2 runs (20 atoms, 48 k-points): 18 s (bands at 16 k-points) and 30 s (bands at 46 k-points) on 16 vCPUs (AMD EPYC).", "Our DFT code, r²SCAN single point with band energies (20 atoms, 32 k-points, bands at 4 k-points): 26 s on 4 vCPUs (AMD EPYC).", "Our DFT code, HSE06 single point with band energies (20 atoms, 32 k-points, bands at 1 k-point): 2.2 min on 32 vCPUs (AMD EPYC).", "Our DFT code, r²SCAN DFPT Γ-point phonons, permittivity and Born charges with their ground state (20 atoms, 5×5×5 k-mesh, further k-points of its own for the field's response): 7.5 min on 16 vCPUs (AMD EPYC).", "pydefect, finite-size charge corrections, 17 runs: 2 to 3 s each on 4 vCPUs, summing to 42 s.", "Its runs, timed or not, include those on the perfect crystal, and the semilocal search for the defect's structures."]}}